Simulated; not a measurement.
{"formula": "ZnSiP2", "space_group": "I-42d", "property": "an insulator's onset of absorption, refractive index and limiting solar efficiency", "method": {"name": "an absorption spectrum, starting from the crystal as relaxed in r²SCAN", "program": "dft", "settings": {"gap": "own", "wavelength": 589, "thickness": 500}, "run_in": "r²SCAN", "by_quantity": ["optical gap: r²SCAN with independent particles and r²SCAN's gap, where absorption reaches 1 per μm", "birefringence: r²SCAN with independent particles and r²SCAN's gap, at long wavelengths; in size", "electronic permittivity: r²SCAN with independent particles and r²SCAN's gap; a mean over directions", "refractive index: r²SCAN with independent particles and r²SCAN's gap, at long wavelengths; a mean over directions"], "in_general": "Direct transitions are summed as independent particles, usually on r²SCAN's bands, and all are moved by one shift, to the chosen method's least direct gap. Excitons, local fields, phonons and spin–orbit coupling are left out. Abbe numbers are typically a quarter too high, and absorption near the edge is often only half the measured. The DFT code gives the shifted dielectric function and the gap's transitions, from few k-points, since it interpolates by k·p theory. Our own scripts work out the absorption, indices, Kane energy and a film's limiting efficiency under NREL's ASTM G173 spectrum."}, "structure": {"cell": {"a": 5.377, "c": 10.466}, "sites": [["Zn", "4a", 0, 0, 0], ["Si", "4b", 0, 0, 0.5], ["P", "8d", 0.2668, 0.25, 0.125]], "relaxed_in": "r²SCAN", "starting_structure": "a calculated one from the Open Quantum Materials Database"}, "values": {"photon_energy_at_which_absorption_reaches_1_per_μm_in_eV": "2.5 (0.94 eV above the gap)", "height_of_the_onset_of_absorption_above_the_band_gap_in_eV": 0.94, "Kane_energy_of_the_transition_across_the_least_direct_gap_in_eV": 0.0, "spread_of_the_onset_of_absorption_between_polarisations_in_eV": 0.06, "absorption_coefficient_at_589_nm_in_per_μm": 0.01, "limiting_solar_efficiency_of_a_film_500_nm_thick_in_%": 7.0, "refractive_index_at_589_nm": 3.51, "refractive_index_at_589_nm_if_that_lies_below_the_direct_gap": null, "long-wave_refractive_index_by_independent_particles": 3.13, "electronic_permittivity_by_independent_particles": 9.77, "birefringence_at_589_nm": 0.041, "birefringence_at_589_nm_if_that_lies_below_the_direct_gap": null, "long-wave_birefringence_by_independent_particles": 0.013, "Abbe_number": null}, "notes_on_the_results": {"notes": ["Optical spectrum by independent particles, in the DFT code with r²SCAN, without excitons, local fields, phonons or spin–orbit coupling. The least direct gap is the same as in r²SCAN, 1.55 eV. That is also its band gap.", "The transition across r²SCAN's least direct gap, at Γ, is forbidden or nearly so: its Kane energy 2|p|²/m is under 0.01 eV. The first one at that point whose mean Kane energy is 1 eV or more lies 1.61 eV higher.", "Averaged over polarisations, absorption reaches 1 per μm (10⁴ cm⁻¹) at 2.50 eV, which is 0.94 eV above the band gap of 1.55 eV, and 10 per μm at 3.07 eV. At 589 nm (2.10 eV) it is 0.01 per μm. Direct absorption that is under 1 per μm, but can still matter in a thick piece, begins at the least direct gap of 1.55 eV.", "The polarisations' onsets lie close together: their spread, from where one reaches 1 per μm to where all do, is 0.06 eV.", "Up to 9 eV, the mean ε₂ has a peak of 20 at 4.3 eV.", "With the ions held, the mean permittivity is 9.77 in the static limit, for a long-wave index of 3.13 and a birefringence of 0.013. At 589 nm the mean refractive index is 3.51 (3.50 across c and 3.54 along c), with a birefringence of 0.041. That photon's energy lies above the direct gap, so the index there is the real part of a complex one, and can change fast with the wavelength. The mean index rises by 0.4265 from 656 to 486 nm, for an Abbe number of 5.9, which doesn't count, since the crystal absorbs at or near those wavelengths.", "Sunlight (AM1.5G) offers 27.1 mA/cm² above the band gap of 1.55 eV, of which a film 500 nm thick on a mirror, with no reflection at its front, absorbs 6.2. With only the radiative loss of a perfect absorber with that gap, the film's efficiency would be 7.0%."]}, "run_times": {"this_calculation": ["r²SCAN single point with independent-particle optics, 2 runs (8 atoms, 147 k-points): 5 s (1 k-point for the optics, 14 empty bands) and 35 s (31 empty bands) on 4 vCPUs (AMD EPYC)."]}}